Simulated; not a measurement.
{"formula": "Mg4HfPt5", "space_group": "P4/mmm", "property": "optical response and colour of a metal", "method": {"name": "r²SCAN", "program": "dft", "known_error": "In our tests on 21 metals, its reflectance near 633 nm missed the measured one by 4 percentage points in the median, but by 19 to 28 in copper, TiN and AuAl₂, and in an earlier test by 38 in VN."}, "notes": ["The spectrum is that of independent particles, without local fields or spin–orbit coupling. The free electrons' damping isn't calculated, but taken as 0.1 eV. The transitions between bands are smeared by 0.1 eV, and their lifetimes, which would smooth peaks and dips, are left out.", "A reflectance is a flat surface's at normal incidence, and the colour is that of its mirror reflection in daylight. They and ε are means over polarisations. The film is free-standing and has that mean ε, and the sunlight is AM1.5G. The sphere is far smaller than the wavelength, and a value for a range is a mean over photon energy.", "The lowest plasmon is taken as the first energy at which ε₁ rises through zero with an ε₂ under 2, or under 5 if that zero is sharp. The strongest peak of energy loss can lie far higher. Over 8 eV ε₁ often grazes zero, so the plasmon can be many eV wide, and another zero could have counted. Its energy hasn't been tested against measurement."], "caution": "The crystal's structure or ground state is in some doubt; see the notes after the results.", "structure": {"cell": {"a": 3.161, "c": 16.139}, "sites": [["Mg", "2g", 0, 0, 0.2107], ["Mg", "2g", 0, 0, 0.4036], ["Hf", "1a", 0, 0, 0], ["Pt", "1d", 0.5, 0.5, 0.5], ["Pt", "2h", 0.5, 0.5, 0.106], ["Pt", "2h", 0.5, 0.5, 0.3072]], "relaxed_in": "r²SCAN", "starting_structure": "a calculated one from the Alexandria database"}, "values": {"unscreened_plasma_energy_of_free_electrons_eV": 5.94, "least_unscreened_plasma_energy_over_polarisations_eV": 5.68, "polarisation_of_plasmon_and_onset": "none, as they are those of the mean ε", "lowest_plasmon_eV": 15.05, "interband_onset_eV": null, "reflectance_percent": {"450 nm": 48, "550 nm": 65, "633 nm": 71, "650 nm": 72}, "permittivity_at_633_nm": {"ε1": -12, "ε2": 11}, "interband_ε2": {"0.5 eV": 88, "0.75 eV": 64, "1 eV": 33, "1.25 eV": 21, "1.5 eV": 15, "2 eV": 11, "3 eV": 8.5, "5 eV": 6.5}, "plasmonic_quality_−ε1/ε2_at_633_nm": 1.1, "colour_CIELAB": {"L*": 84, "a*": 0, "b*": 14, "C*": 14}, "sunlight_absorbed_by_an_opaque_piece_percent": 27, "daylight_through_a_10_nm_film_percent": 37, "width_of_hyperbolic_range_eV": 0.0, "absorption_of_a_small_sphere_in_water_um2_per_um3": {"400 to 700 nm": 25, "700 to 1350 nm": 3.3}, "mean_interband_ε2_from_800_to_2500_nm": 40}, "ground_state": {"method": "r²SCAN", "program": "dft", "energy_above_hull_meV_per_atom": 48, "magnetic_order": "none"}, "notes_on_the_results": {"notes": ["The free electrons' plasma energy is 5.94 eV (6.1 across c and 5.7 along c). The mean ε₁ first rises through zero at 4.79 eV, but with an ε₂ of 6.2 that is too damped to count as a plasmon. The lowest zero that is sharp, or has little loss, is the plasmon at 15.05 eV.", "The mean ε₂ of the transitions between bands is already over 1 at 0.3 eV, the lowest energy that is looked at, so no onset is given. A clear window, in which it stays under 1 just above the plasmon, is looked for only where the plasmon lies under 5 eV.", "At 633 nm, by axis, ε is −10 + 12i across c and −16 + 9.0i along c. Depending on the polarisation, it reflects 67% across c and 80% along c, a contrast of 13 points.", "The absorption of a small sphere of it in water has no strong, clear peak between 0.5 and 5 eV, but rises to 63 μm² per μm³ by 5 eV. The sphere's plasmon needs ε₁ near −3.5 and a small ε₂.", "From 4.02 eV to 5.99 eV, ε₁ is negative for one polarisation and positive for another, and that is the widest of several such stretches. But to count as hyperbolic it has to be larger in size than ε₂ in both, and no such range is 0.05 eV wide. Within that stretch it comes nearest at 5.44 eV, where ε is −1.0 + 5.9i across c and 0.71 + 6.3i along c.", "The remaining notes are on the crystal's structure and ground state.", "Started from a learned potential's guess instead, DFT relaxes the crystal into another form, with space group P4/mmm and 16.23 Å³ per atom, which is 12 meV per atom lower, and which the energy above the hull doesn't count."]}, "run_times": {"this_property": ["r²SCAN single point with independent-particle optics (10 atoms, 392 k-points, 161 bands, k·p interpolation between the k-points): 2.0 min on 4 vCPUs (AMD EPYC)."]}}